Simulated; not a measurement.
{"formula": "MgTa2Ir3Sb3", "space_group": "Cc", "property": "point defect", "of": {"defect": "Ge on Sb's site", "site": ["Sb", "4a", 0.2508, 0.2468, 0.2578]}, "method": {"name": "r²SCAN supercell at one k-point, searched from several starting structures in PBEsol, corrected for its size, and set against HSE06's band edges", "program": "VASP 6.6.1, with our DFT code for the band edges and the permittivity, and pydefect 0.10.1 for the correction", "known_error": "Twenty-four acceptors' levels were 0.26 eV from measured ones on average, and mostly too deep; formation energies were 0.5 eV off for Schottky and Frenkel pairs, nearly all in halides, and a like calculation of neutral oxygen vacancies was 0.8 eV off."}, "notes": ["This method can miss carriers that trap themselves on low-spin Co in its oxides, so it may miss one on Ir here, and a shallow level may in truth be deep.", "Only the nearest neighbours are listed, so longer bonds may be left out."], "caution": "The crystal's structure or ground state is in some doubt; see the notes after the results.", "values": {"host_band_gap_eV": 1.52, "stable_charges": [0, -1], "transition_levels": [{"charges": "0/-1", "above_valence_band_eV": 0.04, "below_conduction_band_eV": 1.48, "kind": "shallow acceptor"}], "formation_energy_with_fermi_level_at_valence_band_top_eV": {"0": 0.84, "-1": 0.89}, "formation_energy_with_fermi_level_in_mid_gap_eV": 0.12, "growth_for_these_energies": {"favours_the_defect": "most", "chemical_potentials_from_elements_at_0_K_eV": {"Ge": -0.29, "Sb": -0.32}, "in_equilibrium_with": ["solid MgIrGe from OQMD", "solid TaIrGe from Alexandria"]}}, "structure": {"cell": {"a": 7.608, "b": 13.17, "c": 7.614, "beta": 109.51}, "sites": [["Mg", "4a", 0, 0.0856, 0], ["Ta", "4a", 0.0027, 0.2517, 0.5052], ["Ta", "4a", 0.0048, 0.4168, 0.0051], ["Ir", "4a", 0.3644, 0.4065, 0.1145], ["Ir", "4a", 0.3721, 0.2402, 0.6373], ["Ir", "4a", 0.3969, 0.0833, 0.1368], ["Sb", "4a", 0.2417, 0.0774, 0.7565], ["Sb", "4a", 0.2508, 0.2468, 0.2578], ["Sb", "4a", 0.2662, 0.4198, 0.7488]], "relaxed_in": "r²SCAN", "starting_structure": "a calculated one from the Open Quantum Materials Database"}, "ground_state": {"method": "r²SCAN", "program": "our DFT code", "energy_above_hull_meV_per_atom": 0, "magnetic_order": "none"}, "notes_on_the_results": {"notes": ["Charges from +1 to −1 were calculated, in a supercell of 54 atoms whose images lie 9.8 Å apart. There, at one mean-value k-point, away from Γ, VASP relaxed ten defect structures with PBEsol, and then, with r²SCAN, the best at each charge that the defect held. A relaxation stops, often at its first step in the second functional, once it is predicted to gain under 4 meV more in the first or 8 meV in the second, and that gain is counted. One that runs out of steps may have up to 50 meV left. The size correction (after Kumagai and Oba) uses a static permittivity of 22 to 23 by axis. Of three sites it is on the one that is lowest at a charge of −1, by 0.02 and 0.07 eV in PBEsol. Its other charges were started only there, and on another site its levels may differ.", "Aligned by the mean electrostatic potential, HSE06's valence-band top lies 0.27 eV below r²SCAN's, and its conduction-band bottom 0.16 eV above r²SCAN's, whose gap is 1.09 eV with the supercell's settings. These values leave out spin–orbit coupling, which narrows the ground state's gap by 0.10 eV. Unless it is said below, a deep level stays put while those edges move, so its depth changes by that edge's shift.", "The level (0/−1) is shallow: no deeper state of its hole was found by a search that began in PBEsol, and a hydrogen-like model with a calculated band mass of 1.5 free-electron masses binds it by roughly 0.04 eV.", "At a charge of −1, it has 4 Ir at 2.59 to 2.70 Å, 2 Mg at 3.00 Å and 4 Ta at 3.03 to 3.09 Å, where Sb had 4 Ir at 2.64 to 2.72 Å, 2 Mg at 3.08 Å and 4 Ta at 3.08 to 3.14 Å.", "With the Fermi level less than 0.64 eV below the conduction-band bottom its energy is below zero, so it would form until it had pushed the Fermi level back.", "The remaining notes are on the crystal's structure and ground state.", "Without spin–orbit coupling, a narrow gap in r²SCAN of a compound of Sb, Te, Hg or Tl can be too wide as well as too narrow."]}, "run_times": {"this_property": ["Our DFT code, r²SCAN single point (18 atoms, 3×3×3 k-mesh): 22 s on 4 vCPUs (Intel Xeon).", "Our DFT code, HSE06 single point with band energies (18 atoms, 36 k-points, bands at 2 k-points): 4.2 min on 16 vCPUs (Intel Xeon).", "Our DFT code, r²SCAN single point with band energies (18 atoms, 63 k-points, bands at 4 k-points): 38 s on 4 vCPUs (Intel Xeon).", "Our DFT code, r²SCAN DFPT Γ-point phonons, permittivity and Born charges with their ground state (18 atoms, 4×4×4 k-mesh, further k-points of its own for the field's response): 5.5 min on 16 vCPUs (Intel Xeon).", "pydefect, finite-size charge corrections, 9 runs: 1 to 3 s each on 4 vCPUs, summing to 18 s.", "Its runs, timed or not, include those on the perfect crystal, and any on an element, but not those behind its hull of competing phases."]}}